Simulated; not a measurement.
{"formula": "Sc2HfAl6", "space_group": "P6/mmm", "property": "Bader charges", "method": {"name": "r²SCAN, with Bader's analysis of the density", "program": "our DFT code", "known_error": "In our tests on over 100 crystals, our DFT code's and VASP's mean charges of an element differed by 0.01 e in the median, and by about 0.3 e at most, in perchlorates, where our DFT code's match a calculation with all the electrons."}, "notes": ["A Bader charge is not an oxidation state: in a salt it's usually smaller, and in an alloy it also counts how the atoms share the space.", "Our own script averages the atoms' charges, and gives any maximum of the density on a bond between two like atoms of a non-metal or metalloid to those atoms.", "Electrons between the atoms, as in an electride, count as an atom's unless the density has a maximum there.", "The values leave out spin–orbit coupling."], "values": {"mean_charges_e": {"Sc": 1.33, "Hf": 1.01, "Al": -0.61}, "mean_basin_volumes_Å3": {"Sc": 12.1, "Hf": 16.9, "Al": 20.0}}, "structure": {"cell": {"a": 7.687, "c": 3.146}, "sites": [["Sc", "2c", "1/3", "2/3", 0], ["Hf", "1a", 0, 0, 0], ["Al", "6k", 0.3329, 0, 0.5]], "relaxed_in": "r²SCAN", "starting_structure": "a calculated one from the Alexandria database"}, "ground_state": {"method": "r²SCAN", "program": "our DFT code", "energy_above_hull_meV_per_atom": 53, "magnetic_order": "none"}, "run_times": {"this_property": ["Our DFT code, r²SCAN single point with Bader charges (9 atoms, 784 k-points): 21 s on 4 vCPUs (AMD EPYC)."]}}